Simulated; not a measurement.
{"formula": "Mo2RhPt", "space_group": "Pmm2", "property": "phonon-limited electrical resistivity", "method": {"name": "Harmonic phonons and their coupling to the electrons by linear response in PBEsol, with spin–orbit coupling, and then the Boltzmann equation, whose result our own script scales to the converged plasma energy", "program": "dft", "known_error": "In our tests on 16 heavy metals it gave 0.6 to 1.3 times the measured resistivities, and typically 0.85 times."}, "notes": ["Its metals are perfectly ordered here, and a real alloy of them may not be. The resistivity is the ordered model's. Scattering by disorder is left out, and can far outweigh the phonons', so the disordered alloy's may be many times higher.", "The mesh of phonons stands for a supercell 13 Å wide. The electrons' smearing of 0.4 eV, with which the phonons were calculated, can hide a weak charge-density wave. For the sums over the Fermi surface, the phonons and their coupling were interpolated onto a much denser mesh.", "The resistivity that is given without an axis is the inverse of the conductivity's mean over directions, the mean free path is a mean too, and the plasma energy a root mean square.", "In our tests on 19 superconductors, which were without spin–orbit coupling, λ in PBEsol missed the value inferred from experiment by a factor of 1.4 on average.", "It's in PBEsol since we don't run r²SCAN's linear response with spin–orbit coupling."], "caution": "Some of these results are doubtful; see the notes after them.", "structure": {"cell": {"a": 2.73, "b": 4.437, "c": 4.882}, "sites": [["Mo", "1a", 0, 0, 0], ["Mo", "1b", 0, 0.5, 0.3326], ["Rh", "1c", 0.5, 0, 0.4944], ["Pt", "1d", 0.5, 0.5, 0.8314]], "relaxed_in": "r²SCAN", "starting_structure": "a calculated one from the Open Quantum Materials Database"}, "values": {"resistivity_300K_microohm_cm": 11, "resistivity_by_axis_300K_microohm_cm": {"a": 9.1, "b": 11, "c": 14}, "resistivity_rise_300K_percent_per_K": 0.38, "resistivity_77K_microohm_cm": 1.3, "resistivity_of_8nm_wire_along_best_of_three_axes_300K_microohm_cm": 14, "current_weighted_mean_free_path_300K_nm": 8.9, "drude_lifetime_300K_fs": 13, "electronic_thermal_conductivity_by_wiedemann_franz_300K_W_per_m_K": 66, "plasma_energy_eV": 5.7, "plasma_energy_by_axis_eV": {"a": 6.8, "b": 5.6, "c": 4.6}, "root_mean_square_fermi_speed_1e6_m_per_s": 0.58, "states_of_both_spins_at_fermi_level_per_eV_per_atom": 0.54, "electron_phonon_coupling_lambda": 0.32, "transport_electron_phonon_coupling": 0.34, "phonon_energy_below_which_half_of_the_transport_coupling_lies_meV": 23, "phonon_energy_below_which_half_of_the_resistivity_at_77K_lies_meV": 21}, "ground_state": {"method": "r²SCAN", "program": "dft", "energy_above_hull_meV_per_atom": 0, "magnetic_order": "none"}, "notes_on_the_results": {"notes": ["The values aren't for the structure given, but for the one to which it relaxes again in PBEsol without spin–orbit coupling, where its volume is 1.6% smaller.", "In μΩ cm, the resistivity is 1207 times the transport coupling, λ_tr, over the square of the plasma energy in eV, times 0.94 for how fully 300 K excites the phonons, and times 0.95 for the rest: the current favours the states that scatter least, and the bands change within kT of the Fermi level. The rise with temperature and the value at 77 K are by Ziman's formula, which at 77 K lay 10 to 80% above the full Boltzmann equation in our tests.", "The wire is a square one along a, the best of three directions at right angles, whose walls scatter every electron diffusely. Wires in other directions may differ: in our two tests on cubic metals, they gave up to 7% more in NiAl, and about twice as much in ReO₃.", "The mean free path isn't scaled to the converged plasma energy, and its convergence with the mesh for the Fermi surface wasn't checked. With an eighth of the points on the mesh for the Fermi surface, the resistivity comes out within 1%, and the wire's differs by under 1%. The full mesh's density of states is within 3% of the converged one. The phonons' own mesh wasn't refined. The phonons were calculated directly at none of the wavevectors that would double the primitive cell, so an instability there could be missed."]}, "run_times": {"this_property": ["PBEsol single point (4 atoms, 160 k-points): 7 s on 4 vCPUs (Intel Xeon).", "PBEsol relaxation (4 atoms, 600 k-points, 6 steps): 10 s on 4 vCPUs (Intel Xeon).", "PBEsol relaxation (4 atoms, 3,520 k-points, 5 steps): 12 s on 16 vCPUs (Intel Xeon).", "PBEsol+SOC DFPT electron–phonon coupling with its ground state, Boltzmann resistivity and Eliashberg equations (4 atoms, 1,215 k-points, 45-point q-mesh, 9,720-point fine k- and q-mesh): 28 min on 60 vCPUs (Intel Xeon).", "Together these used 28 vCPU-hours."]}}